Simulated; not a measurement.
{"formula": "NiAl3", "space_group": "Cmcm", "property": "Bader charges", "method": {"name": "r²SCAN, with Bader's analysis of the density", "program": "our DFT code", "known_error": "In our tests on over 100 crystals, our DFT code's and VASP's mean charges of an element differed by 0.01 e in the median, and by about 0.3 e at most, in perchlorates, where our DFT code's match a calculation with all the electrons."}, "notes": ["Sites are numbered by element in the order of the structure's list, and are given only where an element's atoms differ by 0.05 e or more.", "A Bader charge is not an oxidation state: in a salt it's usually smaller, and in an alloy it also counts how the atoms share the space.", "Our own script averages the atoms' charges, and gives any maximum of the density on a bond between two like atoms of a non-metal or metalloid to those atoms.", "Electrons between the atoms, as in an electride, count as an atom's unless the density has a maximum there."], "caution": "The crystal's structure or ground state is in some doubt; see the notes after the results.", "values": {"mean_charges_e": {"Ni": -3.8, "Al": 1.27}, "charges_of_unlike_sites_e": {"Al1": 1.39, "Al2": 1.21}, "mean_basin_volumes_Å3": {"Ni": 27.7, "Al": 10.0}}, "structure": {"cell": {"a": 3.638, "b": 8.557, "c": 7.417}, "sites": [["Ni", "4c", 0, 0.229, 0.25], ["Al", "4c", 0, 0.9395, 0.25], ["Al", "8f", 0, 0.3543, 0.5537]], "relaxed_in": "r²SCAN", "starting_structure": "a calculated one from the Alexandria database"}, "ground_state": {"method": "r²SCAN", "program": "our DFT code", "energy_above_hull_meV_per_atom": 47, "magnetic_order": "none"}, "notes_on_the_results": {"notes": ["The remaining notes are on the crystal's structure and ground state.", "The crystal lies 47 meV per atom above another structure of this formula, one from the Materials Project in space group Pnma."]}, "run_times": {"this_property": ["Our DFT code, r²SCAN single point with Bader charges (8 atoms, 800 k-points): 32 s on 4 vCPUs (AMD EPYC)."]}}